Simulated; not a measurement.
{"formula": "GaO", "space_group": "P4_12_12", "property": "Raman spectrum", "method": {"name": "harmonic modes at Γ, from force constants, Born charges and Raman tensors by perturbation theory in r²SCAN, with Placzek's formula for a powder's areas at 532 nm and 300 K, off resonance", "program": "The DFT code, with our own scripts for the modes, their symmetries and their areas", "known_error": "In our tests on 40 insulators, half of 110 measured Raman lines were met within 1.4%, and nine in ten within 7%; the line of largest area was the one that is measured strongest in 8 of 10 crystals (whose spectra we took from memory), and no efficiency was set against a measured one."}, "notes": ["Strongest means of largest area. Widths aren't calculated, and a narrow line may stand taller.", "Only a few kinds of bond are examined in naming a mode's motion, so it may also stretch others.", "Polar modes are given at their transverse frequencies, with only the Raman area that is scattered within about 15 cm⁻¹ of those. Their longitudinal and oblique waves scatter at other frequencies, and are left out of the lines, the total and the shares.", "Stability away from Γ wasn't calculated.", "The remaining notes are on the crystal's structure and ground state.", "The crystal lies 61 meV per atom above another structure of this formula, one from our own calculations in space group Pbca.", "The gap in r²SCAN is typically 20 to 30% too narrow, by our tests."], "values": {"lines_allowed_by_symmetry": 29, "strongest_line_cm-1": 110, "strongest_line_percent_of_area": 24, "strongest_line_efficiency_1e-9_per_cm_per_sr": 71, "total_efficiency_1e-9_per_cm_per_sr": 300, "lines": [{"frequency_cm-1": 55, "symmetry": "B1", "area_percent_of_strongest": 13, "kinetic_energy_and_motion": "Ga 65%, O 35%"}, {"frequency_cm-1": 104, "symmetry": "E", "area_percent_of_strongest": 12, "kinetic_energy_and_motion": "O 54%, Ga 46%"}, {"frequency_cm-1": 110, "symmetry": "A1", "area_percent_of_strongest": 100, "kinetic_energy_and_motion": "Ga 87%"}, {"frequency_cm-1": 122, "symmetry": "B1", "area_percent_of_strongest": 8, "kinetic_energy_and_motion": "Ga 62%, O 38%"}, {"frequency_cm-1": 130, "symmetry": "B2", "area_percent_of_strongest": 23, "kinetic_energy_and_motion": "Ga 93%"}, {"frequency_cm-1": 151, "symmetry": "B1", "area_percent_of_strongest": 7, "kinetic_energy_and_motion": "Ga 54%, O 46%"}, {"frequency_cm-1": 155, "symmetry": "A1", "area_percent_of_strongest": 47, "kinetic_energy_and_motion": "Ga 59%, O 41%"}, {"frequency_cm-1": 168, "symmetry": "E", "area_percent_of_strongest": 29, "kinetic_energy_and_motion": "Ga 86%"}, {"frequency_cm-1": 179, "symmetry": "E", "area_percent_of_strongest": 4, "kinetic_energy_and_motion": "Ga 70%, O 30%"}, {"frequency_cm-1": 224, "symmetry": "B2", "area_percent_of_strongest": 1, "kinetic_energy_and_motion": "O 67%, Ga 33%"}, {"frequency_cm-1": 241, "symmetry": "A1", "area_percent_of_strongest": 29, "kinetic_energy_and_motion": "O 51%, Ga 49%"}, {"frequency_cm-1": 243, "symmetry": "E", "area_percent_of_strongest": 8, "kinetic_energy_and_motion": "O 56%, Ga 44%"}, {"frequency_cm-1": 246, "symmetry": "B1", "area_percent_of_strongest": 5, "kinetic_energy_and_motion": "Ga 98%"}, {"frequency_cm-1": 250, "symmetry": "E", "area_percent_of_strongest": 17, "kinetic_energy_and_motion": "Ga 65%, O 35%"}, {"frequency_cm-1": 267, "symmetry": "E", "area_percent_of_strongest": "<1", "kinetic_energy_and_motion": "Ga 83%, O 17%"}, {"frequency_cm-1": 305, "symmetry": "B2", "area_percent_of_strongest": "<1", "kinetic_energy_and_motion": "Ga 69%, O 31%"}, {"frequency_cm-1": 323, "symmetry": "E", "area_percent_of_strongest": 17, "kinetic_energy_and_motion": "Ga 89%"}, {"frequency_cm-1": 358, "symmetry": "A1", "area_percent_of_strongest": "<1", "kinetic_energy_and_motion": "Ga 84%, O 16%"}, {"frequency_cm-1": 360, "symmetry": "B2", "area_percent_of_strongest": 37, "kinetic_energy_and_motion": "Ga 95%"}, {"frequency_cm-1": 481, "symmetry": "A1", "area_percent_of_strongest": 9, "kinetic_energy_and_motion": "O 84%, Ga 16%; stretches Ga–O"}, {"frequency_cm-1": 506, "symmetry": "E", "area_percent_of_strongest": 25, "kinetic_energy_and_motion": "O 96%; stretches Ga–O"}, {"frequency_cm-1": 516, "symmetry": "B2", "area_percent_of_strongest": "<1", "kinetic_energy_and_motion": "O 94%; stretches Ga–O"}, {"frequency_cm-1": 518, "symmetry": "B1", "area_percent_of_strongest": "<1", "kinetic_energy_and_motion": "O 85%; stretches Ga–O"}, {"frequency_cm-1": 567, "symmetry": "E", "area_percent_of_strongest": "<1", "kinetic_energy_and_motion": "O 84%, Ga 16%; stretches Ga–O"}, {"frequency_cm-1": 653, "symmetry": "B1", "area_percent_of_strongest": 1, "kinetic_energy_and_motion": "O 93%; stretches Ga–O"}, {"frequency_cm-1": 663, "symmetry": "E", "area_percent_of_strongest": "<1", "kinetic_energy_and_motion": "O 88%; stretches Ga–O"}, {"frequency_cm-1": 733, "symmetry": "A1", "area_percent_of_strongest": 16, "kinetic_energy_and_motion": "O 95%; stretches Ga–O"}, {"frequency_cm-1": 774, "symmetry": "E", "area_percent_of_strongest": 3, "kinetic_energy_and_motion": "O 96%; stretches Ga–O"}, {"frequency_cm-1": 815, "symmetry": "B2", "area_percent_of_strongest": "<1", "kinetic_energy_and_motion": "O 95%; stretches Ga–O"}], "optical_modes_by_where_symmetry_allows_them": {"Raman": "6A1 + 6B1 + 6B2", "infrared": "5A2", "Raman and infrared": "11E"}, "mean_electronic_permittivity": 3.76}, "structure": {"cell": {"a": 5.351, "c": 8.961}, "sites": [["Ga", "8b", 0.0532, 0.1641, 0.1523], ["O", "8b", 0.0587, 0.7375, 0.4604]], "relaxed_in": "r²SCAN", "starting_structure": "a calculated one from the Alexandria database"}, "ground_state": {"method": "r²SCAN", "program": "dft", "energy_above_hull_meV_per_atom": 61, "magnetic_order": "none"}, "notes_on_the_results": {"notes": ["In the vibration at 110 cm⁻¹, with the largest move of an atom taken as 0.1 Å, the first-order changes of length include −0.02 to +0.02 Å for Ga–O (1.86 to 1.92 Å long, and changing most at 1.90)."]}, "run_times": {"this_property": ["r²SCAN DFPT Γ-point phonons, permittivity and Born charges with their ground state (16 atoms, 36 k-points, further k-points of its own for the field's response): 52 s on 16 vCPUs (AMD EPYC).", "r²SCAN DFPT Raman tensors and χ⁽²⁾ with their ground state (16 atoms, 18 k-points, 144-point k-mesh for the density and further k-points of its own for the field's response): 1.9 min on 16 vCPUs (AMD EPYC).", "Together these used 44 vCPU-minutes."]}}